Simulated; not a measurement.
{"formula": "SiC", "space_group": "P3m1", "property": "electric field gradients and quadrupole couplings", "method": {"name": "r²SCAN", "program": "our DFT code", "known_error": "In our tests on 74 crystals, 83 quadrupole couplings of various elements lay typically 10% from the measured ones, and within 25% four times in five, though small ones can be far off."}, "notes": ["The gradients are for atoms at rest. Vzz is the tensor's principal value of largest size. A site's number counts its element's sites in the structure's order.", "The remaining notes are on the crystal's structure and ground state.", "The gap in r²SCAN is typically 20 to 30% too narrow, by our tests."], "caution": "The crystal's structure or ground state is in some doubt; see the notes after the results.", "structure": {"cell": {"a": 3.078, "c": 12.593}, "sites": [["Si", "1a", 0, 0, 0], ["Si", "1a", 0, 0, 0.4005], ["Si", "1b", "1/3", "2/3", 0.2001], ["Si", "1b", "1/3", "2/3", 0.6005], ["Si", "1c", "2/3", "1/3", 0.8003], ["C", "1a", 0, 0, 0.15], ["C", "1a", 0, 0, 0.5509], ["C", "1b", "1/3", "2/3", 0.3505], ["C", "1b", "1/3", "2/3", 0.7505], ["C", "1c", "2/3", "1/3", 0.9503]], "relaxed_in": "r²SCAN", "starting_structure": "a calculated one from the Materials Project"}, "values": {"sites": {"Si1": {"Vzz_1e21_V_per_m2": 0.22, "asymmetry": 0.0}, "Si2": {"Vzz_1e21_V_per_m2": 0.059, "asymmetry": 0.0}, "Si3": {"Vzz_1e21_V_per_m2": 0.014, "asymmetry": 0.0}, "Si4": {"Vzz_1e21_V_per_m2": 0.25, "asymmetry": 0.0}, "Si5": {"Vzz_1e21_V_per_m2": 0.183, "asymmetry": 0.0}, "C1": {"Vzz_1e21_V_per_m2": 0.03, "asymmetry": 0.0, "Vzz_axis": "along c (towards a neighbouring Si)"}, "C2": {"Vzz_1e21_V_per_m2": 0.198, "asymmetry": 0.0, "Vzz_axis": "along c (towards a neighbouring Si)"}, "C3": {"Vzz_1e21_V_per_m2": 0.23, "asymmetry": 0.0, "Vzz_axis": "along c (towards a neighbouring Si)"}, "C4": {"Vzz_1e21_V_per_m2": 0.0}, "C5": {"Vzz_1e21_V_per_m2": 0.008, "asymmetry": 0.0, "Vzz_axis": "along c (towards a neighbouring Si)"}}}, "ground_state": {"method": "r²SCAN", "program": "our DFT code", "energy_above_hull_meV_per_atom": 0, "magnetic_order": "none"}, "notes_on_the_results": {"notes": ["By Löwdin's projections, C1's p orbital along the axis of Vzz holds 1.28 electrons, and the two across it 1.28 each on average; C2's p orbital along the axis of Vzz holds 1.27 electrons, and the two across it 1.29 each on average; C3's p orbital along the axis of Vzz holds 1.27 electrons, and the two across it 1.29 each on average. These counts move charge from anions to cations, so they compare only between sites with like neighbours, and to about 0.03 electron. So small an imbalance says little about the gradient.", "At C4, Vzz is under 0.005 in size, and is counted as zero.", "The remaining notes are on the crystal's structure and ground state.", "Another structure of this formula is level with the crystal within the error of its estimate. The estimate rests on a stored DFT result in VASP's r²SCAN, shifted by a fit to the scale of our DFT code's r²SCAN. Only the shift depends on a structure that a learned potential relaxed."]}, "run_times": {"this_property": ["Our DFT code, r²SCAN single point with electric field gradients (10 atoms, 432 k-points): 4 s on 4 vCPUs (AMD EPYC).", "Our DFT code, r²SCAN single point (10 atoms, 432 k-points): 4 s on 4 vCPUs (AMD EPYC).", "Together these used 32 vCPU-seconds."]}}